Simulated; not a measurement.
{"formula": "PdCu14Zn", "space_group": "Amm2", "property": "relaxed structure and formation energy", "method": {"name": "r²SCAN", "program": "dft", "known_error": "On alloys and other crystals with few anions or none in our tests, it missed measured formation enthalpies by 0.05 eV per atom and volumes by 1.5% on average. Its competing phases and elements may have used any of our builds. Put on one zero, their energies agreed within 0.13 meV per atom in nine of ten, but about one magnetic run in fifty ended in another state."}, "notes": ["A learned potential took the relaxation's first steps, and DFT finished it. No distortion of lower symmetry was looked for, except any that an order of spins or orbitals brings, so the crystal may be unstable against one.", "The hull is built from a list of measured and predicted phases of these elements, in the same method. Most of those were relaxed by a learned potential and then loosely by DFT, which in a few left the potential's cell as it was.", "In our tests the cohesive energies of 22 transition metals missed by 0.4 eV per atom on average, and a compound carries its elements' errors in proportion.", "The states at the Fermi level are averaged over about 0.1 eV.", "A label such as Cu1 counts that element's sites, in the structure's order.", "The formation energy is relative to fcc Pd (ferromagnetic in r²SCAN, unlike the real metal; the moments lower that metal by about 10 meV per Pd atom), fcc Cu and hcp Zn.", "Our list of phases has no other structure of this formula, so none was compared."], "values": {"formation_energy_eV_per_atom": -0.044, "energy_above_hull_meV_per_atom": 31, "cohesive_energy_eV_per_atom": 3.8, "band_gap_eV": 0.0, "states_at_fermi_level_per_eV_per_atom": 0.26, "unenhanced_sommerfeld_coefficient_mJ_per_K2_per_mol_of_atoms": 0.62, "density_g_per_cm3": 9.33, "volume_Å3_per_atom": 11.81, "magnetic_order": "none", "dimensions_of_bonding": 3, "is_polar": true, "nearest_neighbours_Å": {"Cu–Cu": 2.51, "Pd–Zn": 2.54}, "neighbours": {"Pd": "2 Zn at 2.54 Å and 10 Cu (4 at 2.56, 2 at 2.60 and 4 at 2.61 Å) [anticuboctahedron]", "Cu1, Cu2 and Cu6": "12 Cu at 2.51 to 2.58 Å [anticuboctahedron]", "Cu3": "11 Cu at 2.54 to 2.57 Å and 1 Zn at 2.56 Å [cuboctahedron]", "Cu4": "11 Cu at 2.51 to 2.60 Å and 1 Pd at 2.60 Å [cuboctahedron]", "Cu5": "8 Cu at 2.54 to 2.60 Å, 2 Zn at 2.55 and 2.57 Å and 2 Pd at 2.56 Å [anticuboctahedron]", "Cu7": "10 Cu at 2.51 to 2.59 Å, 1 Zn at 2.60 Å and 1 Pd at 2.61 Å [cuboctahedron]", "Zn": "2 Pd at 2.54 Å and 10 Cu at 2.55 to 2.60 Å [anticuboctahedron]"}, "lowest_mixture_of_other_formulas": [{"formula": "Cu", "share_of_atoms": 0.875}, {"formula": "PdZn", "space_group": "P4/mmm", "share_of_atoms": 0.125, "formation_energy_eV_per_atom": -0.596, "structure_is_from": "the Materials Project"}], "energy_above_that_mixture_meV_per_atom": 31}, "structure": {"cell": {"a": 8.377, "b": 5.08, "c": 8.883}, "sites": [["Pd", "2a", 0, 0, 0], ["Cu", "2b", 0.5, 0, 0.1714], ["Cu", "2b", 0.5, 0, 0.6698], ["Cu", "4c", 0.2503, 0, 0.3346], ["Cu", "4c", 0.2557, 0, 0.8335], ["Cu", "4d", 0, 0.2498, 0.75], ["Cu", "4e", 0.5, 0.2483, 0.4196], ["Cu", "8f", 0.2564, 0.2488, 0.5864], ["Zn", "2a", 0, 0, 0.501]], "relaxed_in": "r²SCAN", "before_relaxation": {"source": "a calculated one from the Alexandria database", "space_group": "Amm2", "cell": {"a": 8.437, "b": 5.175, "c": 9.035}, "sites": [["Pd", "2a", 0, 0, 0], ["Cu", "2b", 0.5, 0, 0.1709], ["Cu", "2b", 0.5, 0, 0.6694], ["Cu", "4c", 0.251, 0, 0.3343], ["Cu", "4c", 0.2553, 0, 0.8332], ["Cu", "4d", 0, 0.2498, 0.75], ["Cu", "4e", 0.5, 0.2487, 0.4193], ["Cu", "8f", 0.2563, 0.2487, 0.5864], ["Zn", "2a", 0, 0, 0.5009]]}}, "notes_on_the_results": {"notes": ["No lower state came from starting with parallel spins."]}, "run_times": {"relaxation_and_ground_state": ["The learned potential PET-MAD, first guess at the structure, which DFT may not use (16 atoms): 9 s on 4 vCPUs (AMD EPYC).", "r²SCAN single point, 2 runs (16 atoms): 38 s (48 k-points, spin-polarised) and 47 s (180 k-points, light settings) on 4 vCPUs (Intel Xeon).", "r²SCAN single point, 3 runs (16 atoms): from 19 s (180 k-points, spin-polarised, light settings) to 67 s (1,200 k-points) on 16 vCPUs (Intel Xeon), summing to 2.0 min.", "r²SCAN relaxation, 2 runs (16 atoms, 5 steps): 29 s (240 k-points) and 2.8 min (1,200 k-points) on 16 vCPUs (Intel Xeon).", "r²SCAN single point with band energies (16 atoms, 256 k-points, bands at 222 k-points): 45 s on 16 vCPUs (Intel Xeon).", "Together these used 1.7 vCPU-hours."]}}